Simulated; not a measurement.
{"formula": "CoNi2Zn4", "space_group": "I4/mmm", "property": "magnetocrystalline anisotropy and orbital moments", "method": {"name": "r²SCAN with spin–orbit coupling, in the projected form, by second variation, summed by tetrahedra", "program": "dft", "known_error": "On 20 ferromagnetic metals in our tests, given their measured structures and orders, it had the measured easy direction for 16 and the anisotropy constant within a factor of two for 10, but another order can reverse its sign. r²SCAN has no unique form for spins that can tilt. On 60 random magnets with small cells, in the DFT code but with smearing, older PAW data and coarser k-meshes, the spin–orbit part in its multicollinear form, which we trust less, differed from the projected form's by a median of 21%, and had the other sign for 6. In the projected form, second variation came within 10% of self-consistent runs for 56 of the 58 of those that had both."}, "notes": ["In the calculated order, spins are opposed in half of the Co–Co pairs at 4.89 Å and in all at 5.61 Å. The real crystal's pattern can be another.", "The anisotropy is for 0 K, and includes the dipolar energy. We haven't tested the orbital moments against measurements.", "The remaining notes are on the crystal's structure and ground state.", "r²SCAN puts the magnetic metals Cr, Fe and Co too low in energy beside many of their compounds, so one that has been made can seem unstable, most of all where that element is among its competing phases."], "caution": "The crystal's structure or ground state is in some doubt; see the notes after the results.", "structure": {"cell": {"a": 5.606, "c": 5.725}, "sites": [["Co", "2a", 0, 0, 0], ["Ni", "4c", 0, 0.5, 0], ["Zn", "8f", 0.25, 0.25, 0.25]], "relaxed_in": "r²SCAN", "starting_structure": "a calculated one from the Alexandria database"}, "values": {"anisotropy_constant_MJ_per_m3": 0.045, "anisotropy_energy_meV_per_magnetic_atom": 0.025, "easy_axis": "[1 −1 0]", "hard_axis": "c", "direction_is_clear_of_the_k_point_error": true, "orbital_moments_μB": {"spins along [1 −1 0]": {"Co": 0.052}, "spins along [110]": {"Co": 0.053}}}, "ground_state": {"method": "r²SCAN", "program": "dft", "energy_above_hull_meV_per_atom": 93, "magnetic_order": "antiferromagnetic"}, "notes_on_the_results": {"notes": ["Spin–orbit coupling is added to the collinear state by second variation. In r²SCAN the spin moments within atomic spheres are Co ±1.02 μB.", "The easiest direction is [1 −1 0]. Spins along [110] cost 0.0253 meV per magnetic atom more, and along c, the hardest, 0.0759. The barrier between the first two is K = 0.045 MJ/m³, to within about 0.016 from the k-points and how they are summed. The order has less symmetry than the crystal, and this is for the domain whose spins are reversed by the shortest step along [1 −1 1] and kept by that along [111].", "In meV per magnetic atom, the energy along [110] less that along [1 −1 0] is made of +0.0095 from spin–orbit coupling in second variation with smearing, +0.0178 from removing the smearing and −0.0020 from the dipolar fields between the atoms (without a sample's shape). Half the change in each element's spin–orbit energy is Co −0.0028, Ni +0.0152, Zn −0.0042. That splits what two elements cause together equally between them, and would add up to the first part if second order were exact. The shares leave out what removing the smearing adds, so they are at best a rough guide to which element causes the anisotropy.", "Orbital moments are means over a site's atoms, projected on orthogonalised (Löwdin) atomic orbitals, in second variation, and positive where parallel to the atom's spin.", "The dipolar part is summed over the spin density of the run without spin–orbit coupling. It leaves out each atom's field on itself, taking an atom to be all the points that lie nearest to it. With touching spheres as the atoms, it would be −0.0019 meV per magnetic atom, in place of −0.0020.", "In its projected form, r²SCAN sees the spin density only along the direction that is being tested, so a tilt of the spins away from that direction has no exchange field.", "The finest k-mesh has 2,048 points. The directions' energies are summed on it by tetrahedra, which have no smearing but converge more slowly with the k-mesh. The density, the spin and orbital moments and the elements' shares have a Gaussian smearing of 0.1 eV. The PAW data and the cutoff, of 561 eV, are the defaults of the DFT code.", "The remaining notes are on the crystal's structure and ground state.", "Only some starts reach its moments, and DFT often gives such a metal moments that the real one lacks, so this one's may not be real."]}, "run_times": {"this_property": ["r²SCAN single point (14 atoms, 256 k-points, spin-polarised): 25 s on 8 vCPUs (Intel Xeon).", "NumPy and SciPy, dipolar sum over the spin density: 5 s on 8 vCPUs (Intel Xeon).", "r²SCAN single point with force-theorem magnetic anisotropy, continued from the converged state (14 atoms, 256 k-points, 2,048-point k-mesh for the non-self-consistent bands, spin-polarised): 4.3 min on 8 vCPUs (Intel Xeon).", "Together these used 38 vCPU-minutes."]}}